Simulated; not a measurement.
{"formula": "Cs3Ca2US6", "space_group": "C2/m", "property": "refractive index and optical absorption", "method": {"name": "r²SCAN+rVV10 by independent particles, moved to HSE06's gap, without excitons, local fields, phonons or spin–orbit coupling", "program": "dft", "known_error": "We have no test on magnets, and in our tests on 54 other crystals with direct gaps over 1.2 eV, it missed the refractive index measured below the gap by 3% on average."}, "notes": ["Spin–orbit coupling, which is left out, splits a partly filled f shell, and may change the gap and this spectrum markedly.", "The onsets share the error of HSE06's gap. We have no test on such magnets, and in our tests on four magnetic dioxides of actinides HSE06 missed the measured gap by 0.3 eV on average.", "Coordinates of k are in the reciprocal axes of the conventional cell.", "The remaining notes are on the crystal's structure and ground state.", "A partly filled 5f shell has several states in r²SCAN, and a calculation can end in one that is up to 0.1 eV per atom above the lowest, with another gap and another ranking of the magnetic orders.", "The ground state's moments on uranium are the spins alone, without the orbital moments that spin–orbit coupling brings. The real moments on uranium, and their order, may be quite different, or they may vanish.", "r²SCAN puts the filled 5f levels of uranium too high and the empty ones too low, so the real gap may be much wider than r²SCAN's.", "With spin–orbit coupling a gap in r²SCAN+rVV10 is usually too narrow, so it needn't be nearer the real one than the gap without.", "r²SCAN+rVV10 can choose the wrong magnetic order, or give one to a crystal that really has none."], "caution": "Some of these results are doubtful; see the notes after them.", "structure": {"cell": {"a": 7.12, "b": 12.319, "c": 8.322, "beta": 106.44}, "sites": [["Cs", "2a", 0, 0, 0], ["Cs", "4g", 0, 0.3255, 0], ["Ca", "4h", 0, 0.166, 0.5], ["U", "2d", 0, 0.5, 0.5], ["S", "4i", 0.2524, 0, 0.6861], ["S", "8j", 0.216, 0.3448, 0.682]], "relaxed_in": "r²SCAN+rVV10", "starting_structure": "a calculated one from the Alexandria database"}, "values": {"refractive_index_at_long_wavelengths": 2.08, "electronic_permittivity": 4.31, "refractive_index_at_589_nm": 2.16, "refractive_index_at_589_nm_by_polarisation": {"perpendicular to the ab plane": 2.13, "along a": 2.17, "along b": 2.17}, "birefringence_at_long_wavelengths": 0.028, "birefringence_at_589_nm": 0.038, "abbe_number": 18, "onset_of_direct_absorption_at_1_per_μm_eV": 3.69, "onset_above_band_gap_eV": 0.8, "onset_of_direct_absorption_at_10_per_μm_eV": 3.87, "direct_absorption_at_589_nm_per_μm": 0, "efficiency_of_an_ideal_solar_cell_0.5_μm_thick_by_direct_absorption_percent": 1.1}, "ground_state": {"method": "r²SCAN+rVV10", "program": "dft", "energy_above_hull_meV_per_atom": 0, "magnetic_order": "ferromagnetic", "kind_of_order_is_decided_in_this_method": false}, "notes_on_the_results": {"notes": ["Every transition is moved up by 1.50 eV, which makes the least direct gap 2.99 eV, as in HSE06. The band gap in HSE06 is 2.90 eV, and without phonons nothing is absorbed between the two.", "The transition across r²SCAN+rVV10's least direct gap, at the zone-boundary point k = (0.5, 0.5, 0), is forbidden or nearly so: its Kane energy 2|p|²/m is under 0.01 eV. The first transition at that point whose mean Kane energy is 1 eV or more lies 2.68 eV higher.", "Direct absorption that is under 1 per μm, but can still matter in a thick piece, begins at the least direct gap of 2.99 eV.", "The polarisations' onsets lie close together: their spread, from where one reaches 1 per μm to where all do, is 0.03 eV.", "Up to 10 eV, the mean ε₂, smoothed by 0.1 eV, has peaks of 3.2 at 4.3 eV, 4.5 at 5.7 eV and 6.5 at 9.2 eV.", "Sunlight (AM1.5G) offers 2.5 mA/cm² above the band gap of 2.90 eV, of which a film 500 nm thick on a mirror, with no reflection at its front, absorbs 0.5 by direct transitions. With only the radiative loss of a perfect absorber with that gap, a film's efficiency would be 1.1%. That is as uncertain as the absorption near the edge.", "The shift exceeds the gap that it corrects, so the strength of the absorption near the edge is uncertain. Where that absorption is strong, the index is uncertain too, even at long wavelengths. In a magnet one shift for all transitions is crude, and those within an ion's own shell, which colour many such crystals, are missing. With uranium, spin–orbit coupling could lower the edge by anything from almost nothing to about 1.2 eV, and no value from this spectrum is corrected for that. If p, d or f levels of uranium form a band edge, spin–orbit coupling mixes them, which can brighten a weak or forbidden transition, though not one that parity forbids. r²SCAN+rVV10 misplaces the f levels of uranium, so the transitions from or to them are unreliable.", "The remaining notes are on the crystal's structure and ground state.", "The magnetic order is undecided, since the lowest states are too close to rank with confidence. The spins lie 7.1 Å or more apart and hardly couple, so they would be paramagnetic at all but the lowest temperatures."]}, "run_times": {"this_property": ["HSE06 single point with band energies, 2 runs (12 atoms, 3×3×3 k-mesh, bands at 8 k-points, spin-polarised): 4.5 to 5.6 min each on 16 vCPUs (Intel Xeon).", "PBEsol+U single point, 2 runs (12 atoms, 8 k-points, spin-polarised): 18 to 22 s each on 4 vCPUs (Intel Xeon).", "PBEsol+U search for the lowest filling of the orbitals (12 atoms, 8 k-points, spin-polarised, light settings): 1.7 min on 4 vCPUs (Intel Xeon).", "r²SCAN+rVV10 single point with independent-particle optics, 2 runs (12 atoms, 144 k-points, spin-polarised): 70 s (1 k-point for the optics, 42 empty bands) and 13 min (84 empty bands, k·p interpolation between the k-points) on 16 vCPUs (Intel Xeon).", "Together these used 6.6 vCPU-hours."]}}